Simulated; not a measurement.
{"layers_of": "C6H6", "formula": "C6H6", "series": "Only the coverage changes.", "abbreviations": {"C6H6": "benzene, C6H6"}, "face": "W(110)", "about": "Part of a network of reactions for the thermal atomic layer deposition of W on itself. The slab was cut from the crystal at rev-vdW-DF2's lattice (a = 3.172 Å), and is 6.7 Å thick, with its lowest 50% of atoms held. In rev-vdW-DF2's tests of this slab with Cl, CO and an adatom, a finer k-mesh than the energies' moved an energy of adsorption by up to 0.04 eV (2.1%), a wider cell (where the site was the same) by 0.010 eV (0.5%), and more held layers by 0.02 eV (0.8%), where the percentages are of those energies' mean size.", "method": "Plane-wave PAW DFT in our DFT code. rev-vdW-DF2 made the structures and vibrations, from starts that learned potentials proposed, and r²SCAN+rVV10, optB88-vdW and RPBE are single points on those structures. optB88-vdW is close kin to rev-vdW-DF2, so their agreement shows little. RPBE has no dispersion, so it binds large fragments too weakly, to the slab and to each other. A star marks what is adsorbed. Energies are electronic, with no zero-point energy unless they say so. PET-MAD ran with D3 dispersion. The slab is W64, with its lowest 32 atoms held, in a cell of 1.14 nm² by 22.5 Å, with a dipole correction. Its k-mesh is 3×3 for structures and 3×3 for energies, which are extrapolated from a Gaussian smearing of 0.2 eV. Each energy had a search for lower electronic states. rev-vdW-DF2's also tested for a magnet, and the other methods have spin only where it found one. Each layer is the lowest that was found with every copy whole and touching the slab, and with no atom of the slab over about 1.8 Å from its site. It has to repeat with the cell, so an order that doesn't fit is missed. Copies may not come within bonding distance, of about 1.25 single bonds, except by metal, Si or B atoms, or as bare P. Nothing here tests a layer against breaking up, or against a compound of the film. The cell holds only a few copies, and some counts can't pack evenly in it. So where the binding jumps, and by how much, depends on the cell as well as on the ligand. ", "known_errors": ["Against 9 binding energies of H, O and small molecules on Ru, Rh and Ir, derived from measurements, the mean absolute error was 0.33 eV (29% of the mean size) in rev-vdW-DF2, 0.49 (43%) in r²SCAN+rVV10, 0.33 (29%) in optB88-vdW and 0.29 (25%) in RPBE. In rev-vdW-DF2, all of them were too strong. RPBE's error is mostly that of NH₃ and two alkanes, which it binds too weakly or not at all. In rev-vdW-DF2, 7 differences between them of over 0.2 eV (0.61 on average) were 25% off, and 100% had the right sign. So rev-vdW-DF2 missed our pass mark (0.2 eV and 25%, with differences under 50% off and 85% right in sign). Trends between faces are barely tested. No measured case had a halogen, a precursor or a large ligand, or was on Mo or a compound.", "Against the 7 densest layers seen in vacuum on Ru and Rh, the mean absolute error was 0.10 of a layer (17% of the mean size) in rev-vdW-DF2, 0.14 (23%) in r²SCAN+rVV10, 0.10 (17%) in optB88-vdW and 0.08 (14%) in RPBE. Ours end where one more molecule binds by under 30 kT, partly at assumed temperatures, and Cl's and Br's were 56% and 31% too dense in rev-vdW-DF2, though slow sticking may limit the measured ones. Against 2 measured falls of binding with coverage on Ru, the mean absolute error was 0.18 eV (41% of the mean size) in rev-vdW-DF2, 0.15 (34%) in r²SCAN+rVV10, 0.18 (40%) in optB88-vdW and 0.07 (16%) in RPBE. So rev-vdW-DF2 met our pass mark (20% in the layers, and 0.2 eV and 50% in the falls). No measured case was of a large ligand, or on Mo or a compound.", "For 42 random fragments and faces, a search twice as long from another seed differed by 0.010 eV a copy on average over 216 counts (4% of their mean change with coverage), and 0.24 at worst, where no atom of the slab had moved by over 0.8 Å. Where one had, it was 0.037 eV a copy on average over 69 counts (11% of their mean change with coverage), and 0.23 at worst.", "In 54 random cases with no spin in the narrower cells, VASP's r²SCAN+rVV10 gave the changes in a copy's mean energy with coverage within 0.011 eV of this program's on average (2.4% of their mean size), and 0.05 eV at worst."], "search": "At each count the learned potential PET-MAD began 64 to 96 relaxations, of ordered and random arrangements and of changes to the lowest. Another learned potential also ranked the lowest, with short anneals. DFT relaxed up to 4 of each count, and a lower one may exist.", "reaction": "C6H6(g) → C6H6*", "how_to_read": "A further copy's energy is the mean for those added since the row before. Structures have z from the clean slab's highest atom, and leave out H. Distances between copies leave out H.", "clean_face_in_rev-vdW-DF2": {"sides_Å": [[10.99, 0.0], [-3.66, 10.36]], "repeats_of_its_smallest_cell": 16, "work_function_eV": 5.02, "highest_atoms_Å": "W 0.00 0.00 -2.17; W -0.92 2.59 -2.17; W -1.83 5.18 -2.17; W -2.75 7.77 -2.17; W 2.75 0.00 -2.17; W 1.83 2.59 -2.17; W 0.92 5.18 -2.17; W 0.00 7.77 -2.17; W 5.49 0.00 -2.17; W 4.58 2.59 -2.17; W 3.66 5.18 -2.17; W 2.75 7.77 -2.17; W 8.24 0.00 -2.17; W 7.32 2.59 -2.17; W 6.41 5.18 -2.17; W 5.49 7.77 -2.17; W 0.92 1.30 0.00; W 0.00 3.88 0.00; W -0.92 6.47 0.00; W -1.83 9.06 0.00; W 3.66 1.30 0.00; W 2.75 3.88 0.00; W 1.83 6.47 0.00; W 0.92 9.06 0.00; W 6.41 1.29 0.00; W 5.49 3.89 0.00; W 4.58 6.47 0.00; W 3.66 9.06 0.00; W 9.16 1.29 0.00; W 8.24 3.88 0.00; W 7.32 6.47 0.00; W 6.41 9.06 0.00"}, "layers": [{"copies": 1, "per_nm²": 0.9, "each_further_copy_eV": {"rev-vdW-DF2": -2.53, "r²SCAN+rVV10": -2.95, "optB88-vdW": -2.29, "RPBE": -0.98, "range": "1.97 eV, 90% of their mean size (0.66 eV without RPBE)", "signs": "agree"}, "in_rev-vdW-DF2": {"copies_by_their_bonds": {"C to 1 W (×3); C to 2 W (×2); C to 3 W": 1}, "bonds_to_the_slab_Å": {"C–W": "2.20 to 2.67"}, "mean_bader_charge_e": -0.97, "work_function_eV": 4.27, "largest_move_of_a_slab_atom_Å": 0.14, "structure_Å": "C -1.62 3.09 1.98; C -1.79 1.66 2.27; C -0.61 0.84 2.27; C 0.73 1.43 2.32; C 0.83 2.88 2.27; C -0.33 3.72 2.27"}}, {"copies": 2, "per_nm²": 1.8, "each_further_copy_eV": {"rev-vdW-DF2": -2.46, "r²SCAN+rVV10": -2.84, "optB88-vdW": -2.22, "RPBE": -0.76, "range": "2.08 eV, 100% of their mean size (0.62 eV without RPBE)", "signs": "agree"}, "mean_of_all_copies_eV": {"rev-vdW-DF2": -2.5, "r²SCAN+rVV10": -2.89, "optB88-vdW": -2.26, "RPBE": -0.87}, "in_rev-vdW-DF2": {"copies_by_their_bonds": {"C to 1 W (×3); C to 2 W (×2); C to 3 W": 2}, "bonds_to_the_slab_Å": {"C–W": "2.19 to 2.65"}, "to_the_nearest_other_copy_Å": "3.81", "mean_bader_charge_e": -1.09, "work_function_eV": 3.8, "largest_move_of_a_slab_atom_Å": 0.14, "structure_Å": "C -1.60 3.08 1.97; C -1.78 1.64 2.25; C -0.59 0.83 2.24; C 0.75 1.42 2.31; C 0.85 2.87 2.24; C -0.31 3.72 2.25; C 3.43 7.28 1.97; C 2.14 6.64 2.25; C 0.98 7.49 2.24; C 1.09 8.94 2.32; C 2.42 9.53 2.24; C 3.61 8.72 2.25"}}, {"copies": 3, "per_nm²": 2.6, "each_further_copy_eV": {"rev-vdW-DF2": -1.25, "r²SCAN+rVV10": -1.58, "optB88-vdW": -1.02, "RPBE": 0.78, "range": "2.36 eV, 204% of their mean size (0.56 eV without RPBE)", "signs": "differ, but only by RPBE's"}, "mean_of_all_copies_eV": {"rev-vdW-DF2": -2.08, "r²SCAN+rVV10": -2.46, "optB88-vdW": -1.84, "RPBE": -0.32}, "in_rev-vdW-DF2": {"copies_by_their_bonds": {"C to 1 W (×5); C to 2 W": 1, "C to 1 W (×2); C to 2 W (×4)": 1, "C to 1 W (×3); C to 2 W (×3)": 1}, "bonds_to_the_slab_Å": {"C–W": "2.14 to 2.62"}, "to_the_nearest_other_copy_Å": "3.07 to 3.21", "mean_bader_charge_e": -1.18, "work_function_eV": 3.45, "largest_move_of_a_slab_atom_Å": 0.15, "structure_Å": "C 9.09 0.08 2.30; C 10.08 -0.96 2.33; C 11.47 -0.58 2.12; C 11.87 0.84 2.24; C 10.84 1.84 2.13; C 9.43 1.48 2.28; C 7.05 6.24 2.31; C 7.70 4.94 2.13; C 6.88 3.73 2.13; C 5.46 3.80 2.31; C 4.80 5.06 2.16; C 5.60 6.28 2.13; C 1.73 6.76 2.26; C 2.11 8.17 2.07; C 1.17 9.22 2.31; C -0.23 8.95 2.19; C -0.74 7.57 2.15; C 0.28 6.49 2.08"}}, {"copies": 4, "per_nm²": 3.5, "each_further_copy_eV": {"rev-vdW-DF2": -0.15, "r²SCAN+rVV10": -0.51, "optB88-vdW": 0.13, "RPBE": 2.71, "range": "3.22 eV, 368% of their mean size (0.64 eV without RPBE)", "signs": "differ"}, "mean_of_all_copies_eV": {"rev-vdW-DF2": -1.6, "r²SCAN+rVV10": -1.97, "optB88-vdW": -1.35, "RPBE": 0.44}, "in_rev-vdW-DF2": {"copies_by_their_bonds": {"C to 1 W (×5); C to 2 W": 2, "C to 1 W (×5); C to 3 W; H to 1 W": 2}, "bonds_to_the_slab_Å": {"C–W": "2.18 to 2.68", "H–W": "2.12"}, "to_the_nearest_other_copy_Å": "2.92", "mean_bader_charge_e": -1.14, "work_function_eV": 3.44, "largest_move_of_a_slab_atom_Å": 0.12, "structure_Å": "C -4.75 10.45 2.04; C -4.48 9.04 2.31; C -3.13 8.66 2.41; C -2.02 9.53 2.32; C -2.30 10.96 2.17; C -3.66 11.39 2.15; C 3.00 5.70 1.82; C 4.26 6.30 2.24; C 5.34 5.40 2.37; C 5.19 3.98 2.30; C 3.84 3.44 2.17; C 2.72 4.31 2.18; C 1.02 9.04 2.31; C 2.37 8.66 2.41; C 3.48 9.53 2.32; C 3.19 10.96 2.17; C 1.84 11.39 2.15; C 0.74 10.45 2.04; C -0.30 3.98 2.30; C -0.15 5.40 2.37; C -1.23 6.30 2.24; C -2.50 5.70 1.82; C -2.78 4.31 2.18; C -1.65 3.44 2.17"}}], "denser_layers": "With 5 copies PET-MAD's relaxations left no such layer: two copies came within bonding distance (30 starts); a copy rose out of contact with the slab (1 start); a copy broke up (1 start). DFT didn't try that count. So the last row is where the search ended, and a real layer may saturate before or after it.", "whether_the_methods_agree_on_further_copies": {"margin_eV": 0.05, "on_each_member's_sign": {"agree": 2, "disagree": 2}, "on_each_pair's_order": {"agree": 6, "disagree": 0}}, "run_times": ["a search for a fragment's layers with the learned potential PET-MAD (136 atoms): 1,472 s on 16 vCPUs (AMD EPYC).", "anneals by molecular dynamics, and relaxations with a learned potential, and not DFT, 4 runs (76 to 112 atoms): 143 to 216 s each on one shared H100.", "relaxations with a learned potential, and not DFT, 4 runs (76 to 112 atoms): 1 to 3 s each on one shared H100.", "rev-vdW-DF2 relaxation of a slab in our DFT code, 18 runs (64 to 112 atoms): 71 to 1,154 s each on 16 vCPUs (AMD EPYC, Intel Xeon).", "rev-vdW-DF2 single point on a slab in our DFT code, with a search for lower electronic states, 6 runs (64 to 112 atoms): 35 to 402 s each on 16 vCPUs (AMD EPYC, Intel Xeon).", "r²SCAN+rVV10 single point on a slab in our DFT code, with a search for lower electronic states, 5 runs (64 to 112 atoms): 144 to 299 s each on 16 vCPUs (AMD EPYC, Intel Xeon).", "optB88-vdW single point on a slab in our DFT code, with a search for lower electronic states, 5 runs (64 to 112 atoms): 64 to 131 s each on 16 vCPUs (AMD EPYC, Intel Xeon).", "RPBE single point on a slab in our DFT code, with a search for lower electronic states, 5 runs (64 to 112 atoms): 36 to 103 s each on 16 vCPUs (AMD EPYC, Intel Xeon)."]}